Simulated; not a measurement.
{"formula": "LiAlSi2O6", "space_group": "C2/c", "property": "the elastic constants, and the bulk, shear and Young's moduli", "method": {"name": "small strains, starting from the crystal as relaxed in r²SCAN+rVV10", "program": "our DFT code", "run_in": "r²SCAN+rVV10", "as_run": ["Our DFT code strained the relaxed crystal, in r²SCAN+rVV10."], "in_general": "The cell is strained slightly along each independent direction, its atoms are relaxed, and the elastic constants are read from the stresses, in the ground state's own method and magnetic order. The moduli are Hill's means for a dense polycrystal at 0 K. They say how a perfect crystal gives at first, and nothing of when it yields or breaks. Our DFT code, VASP or ABINIT gives the forces and stresses, and our own scripts fit the constants to them. Outside our DFT code they also relax the atoms, and they correct VASP's stress for its cutoff."}, "notes": ["Our DFT code strained the relaxed crystal, in r²SCAN+rVV10."], "values": {"bulk_modulus_in_GPa": 151, "shear_modulus_in_GPa": 87, "Young's_modulus_in_GPa": 219}, "structure": {"cell": {"a": 9.463, "b": 8.362, "c": 5.21, "beta": 110.32}, "sites": [["Li", "4e", 0, 0.2271, 0.25], ["Al", "4e", 0, 0.5921, 0.25], ["Si", "8f", 0.206, 0.094, 0.7417], ["O", "8f", 0.1093, 0.4166, 0.1421], ["O", "8f", 0.1354, 0.2685, 0.6995], ["O", "8f", 0.1431, 0.0155, 0.4367]], "relaxed_in": "r²SCAN+rVV10", "starting_structure": "a measured one from the Crystallography Open Database"}, "notes_on_the_results": {"notes": ["Elastic constants in GPa (atoms relaxed under strains of about 1%, x along a and y in the plane of a and b): C₁₁ = 235, C₁₂ = 100, C₁₃ = 108, C₂₂ = 236, C₂₃ = 94.1, C₃₃ = 292, C₄₄ = 104, C₅₅ = 105, C₆₆ = 86.9, C₁₅ = 34.0, C₂₅ = 1.5, C₃₅ = −14.7, C₄₆ = 1.3.", "A polycrystal, by Hill's mean: bulk modulus 151 GPa, shear modulus 87.0 GPa, Young's modulus 219 GPa, Poisson's ratio 0.26."]}, "run_times": {"this_calculation": ["Our DFT code, r²SCAN+rVV10 relaxation in a fixed cell for the elastic constants, 9 runs (20 atoms, 96 k-points): from 8 s (1 step) to 2.1 min (9 steps) on 16 vCPUs, summing to 9.2 min."]}}